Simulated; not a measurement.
{"formula": "La3YCu2O8", "space_group": "P4mm", "property": "magnetic ordering temperature, exchange couplings and magnons", "method": {"name": "r²SCAN linear response, with a classical Monte Carlo", "program": "The DFT code and UppASD 6.0.2"}, "notes": ["The spins are turned slightly, with all the electrons free to relax, and the energy is mapped on E = −Σ J e·e over pairs of unit vectors, so a positive J favours parallel spins.", "The response leaves out the U with which the crystal was relaxed.", "The Curie–Weiss temperature is much rougher than an ordering temperature, and can have the wrong sign where couplings compete.", "A coupling's neighbours are the number of such pairs that an atom of its first site has, on average.", "With the same couplings, quantum spins S would have mean-field and Curie–Weiss temperatures (S + 1)/S times as large as these classical ones.", "An element's sites are numbered as they come in the structure.", "The remaining notes are on the crystal's structure and ground state.", "In our tests on ten oxides and oxychlorides of divalent Cu, the gap in r²SCAN with a U missed measured ones by 0.4 eV on average, and was from 1.0 too narrow to 0.4 too wide.", "r²SCAN+U can choose the wrong magnetic order, or give one to a crystal that really has none."], "caution": "Some of these results are doubtful; see the notes after them.", "values": {"neel_temperature_K": 157, "mean_field_temperature_K": 366, "curie_weiss_temperature_K": -332, "model_keeps_the_order": true, "magnon_bandwidth_meV": 486, "fastest_magnon_speed_km_per_s": 120, "mean_spins_with_what_they_induce_μB": {"Cu1": 0.62, "Cu2": 0.61}, "chief_couplings": [{"pair": "Cu1–Cu1", "distance_Å": 3.96, "neighbours": 4, "spins": "opposed", "J_meV": -20.0}, {"pair": "Cu1–Cu1", "distance_Å": 5.6, "neighbours": 4, "spins": "parallel", "J_meV": 7.3}, {"pair": "Cu1–Cu1", "distance_Å": 7.92, "neighbours": 4, "spins": "parallel", "J_meV": -7.5}, {"pair": "Cu2–Cu2", "distance_Å": 3.96, "neighbours": 4, "spins": "opposed", "J_meV": -19.2}, {"pair": "Cu2–Cu2", "distance_Å": 5.6, "neighbours": 4, "spins": "parallel", "J_meV": 7.6}, {"pair": "Cu2–Cu2", "distance_Å": 7.92, "neighbours": 4, "spins": "parallel", "J_meV": -9.2}]}, "structure": {"cell": {"a": 3.96, "c": 12.367}, "sites": [["La", "1a", 0, 0, 0], ["La", "1a", 0, 0, 0.3033], ["La", "1b", 0.5, 0.5, 0.5125], ["Y", "1b", 0.5, 0.5, 0.8046], ["Cu", "1a", 0, 0, 0.6673], ["Cu", "1b", 0.5, 0.5, 0.1518], ["O", "2c", 0.5, 0, 0.1514], ["O", "2c", 0.5, 0, 0.4077], ["O", "2c", 0.5, 0, 0.6648], ["O", "2c", 0.5, 0, 0.8952]], "relaxed_in": "r²SCAN+U (U = 3 eV on Cu)", "starting_structure": "a guess, made by putting other elements into another crystal's structure, and relaxing or resizing it with learned potentials"}, "ground_state": {"method": "r²SCAN+U", "program": "dft", "energy_above_hull_meV_per_atom": 18, "magnetic_order": "antiferromagnetic"}, "notes_on_the_results": {"notes": ["In this calculation it is an insulator, with a gap of 0.20 eV. That is judged on a k-mesh, between whose points so narrow a gap may close.", "All of one atom's couplings add up to: Cu1 +94.6, Cu2 +88.1 meV. In such a sum each counts as positive where it favours this order. The model fades them out between 7 and 14 Å, and each sum is of the faded ones, though the chief couplings are given whole. In the model, parallel spins lie 89 meV per spin above this order, with the structure held.", "This order isn't quite stable in the model, but cooling it in UppASD finds nothing that is lower by a thousandth of its energy.", "In one direction its order has next to no stiffness, since its layers or chains are hardly coupled or since couplings cancel, and a lone layer or chain of such spins never quite orders. So the Monte Carlo's figure is only an estimate: the temperature at which the order spreads across the finite sample that was simulated, or across one of its layers. Whether and where the real crystal orders would depend on its anisotropy and on quantum fluctuations, which are left out.", "The magnons are from linear spin-wave theory without anisotropy. The long waves' speed in the slowest direction couldn't be settled. The highest magnons lie above this calculation's gap of about 0.20 eV, though the theory assumes that they lie far below the electrons' own excitations. So their bandwidth may be far too high.", "The response is on a k-mesh of 72 points, with a smearing of 0.05 eV. The DFT code warned that this smearing is too wide for a gap on that mesh, so the couplings may be far from those at 0 K.", "On Cu, r²SCAN's magnons are probably too high, as Sr₂CuO₂Cl₂'s are by nearly half."]}, "run_times": {"this_property": ["r²SCAN single point (28 atoms, 75 k-points, spin-polarised, light settings): 53 s on 16 vCPUs (AMD EPYC).", "r²SCAN single point with exchange couplings (28 atoms, 72 k-points, spin-polarised): 6.5 min on 16 vCPUs (Intel Xeon).", "UppASD, classical Heisenberg Monte Carlo temperature scan with the model's ground state and spin waves (4 spins and 236 couplings per cell, supercells of some thousands of spins): 3.6 min on 2 vCPUs (AMD EPYC).", "Together these used 2.1 vCPU-hours."]}}